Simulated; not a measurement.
{"formula": "BaCuBi3", "space_group": "Pmn2_1", "property": "optical response and colour of a metal", "method": {"name": "r²SCAN+rVV10", "program": "dft", "known_error": "In our tests on 21 metals, its reflectance near 633 nm missed the measured one by 4 percentage points in the median, but by 19 to 28 in copper, TiN and AuAl₂, and in an earlier test by 38 in VN."}, "notes": ["The spectrum is that of independent particles, without local fields or spin–orbit coupling. The free electrons' damping isn't calculated, but taken as 0.1 eV. The transitions between bands are smeared by 0.1 eV, and their lifetimes, which would smooth peaks and dips, are left out.", "A reflectance is a flat surface's at normal incidence, and the colour is that of its mirror reflection in daylight. They and ε are means over polarisations. The film is free-standing and has that mean ε, and the sunlight is AM1.5G. The sphere is far smaller than the wavelength, and a value for a range is a mean over photon energy.", "r²SCAN+rVV10 puts the filled d bands of Cu too high, so any transitions from them begin too low, in a true metal by some tenths of an eV.", "The lowest plasmon is taken as the first energy at which ε₁ rises through zero with an ε₂ under 2, or under 5 if that zero is sharp. The strongest peak of energy loss can lie far higher. Over 8 eV ε₁ often grazes zero, so the plasmon can be many eV wide, and another zero could have counted. Its energy hasn't been tested against measurement."], "values": {"unscreened_plasma_energy_of_free_electrons_eV": 3.8, "least_unscreened_plasma_energy_over_polarisations_eV": 3.38, "polarisation_of_plasmon_and_onset": "along a", "lowest_plasmon_eV": 11.0, "interband_onset_eV": null, "reflectance_percent": {"450 nm": 51, "550 nm": 56, "633 nm": 60, "650 nm": 60}, "permittivity_at_633_nm": {"ε1": -6.8, "ε2": 17}, "interband_ε2": {"0.5 eV": 64, "0.75 eV": 50, "1 eV": 40, "1.25 eV": 36, "1.5 eV": 24, "2 eV": 17, "3 eV": 11, "5 eV": 6.5}, "plasmonic_quality_−ε1/ε2_at_633_nm": 0.39, "colour_CIELAB": {"L*": 79, "a*": 2, "b*": 4, "C*": 5}, "sunlight_absorbed_by_an_opaque_piece_percent": 38, "daylight_through_a_10_nm_film_percent": 29, "width_of_hyperbolic_range_eV": 0.0, "absorption_of_a_small_sphere_in_water_um2_per_um3": {"400 to 700 nm": 19, "700 to 1350 nm": 5.0}, "mean_interband_ε2_from_800_to_2500_nm": 41}, "structure": {"cell": {"a": 6.992, "b": 6.537, "c": 6.621}, "sites": [["Ba", "2a", 0, 0.1582, 0], ["Cu", "2a", 0, 0.6202, 0.2714], ["Bi", "2a", 0, 0.901, 0.5547], ["Bi", "4b", 0.2424, 0.3381, 0.4595]], "relaxed_in": "r²SCAN+rVV10", "starting_structure": "a calculated one from the Alexandria database"}, "ground_state": {"method": "r²SCAN+rVV10", "program": "dft", "energy_above_hull_meV_per_atom": 131, "magnetic_order": "none"}, "notes_on_the_results": {"notes": ["The free electrons' plasma energy is 3.80 eV (4.4 along a, 3.4 along b and 3.5 along c). The plasmon is given for light polarised along a, where the crystal conducts best. With the transitions between bands, the lowest plasmon lies at 11.00 eV, where that polarisation's ε₁ rises through zero and ε₂, with the free electrons' part, is 0.72.", "For light polarised along a, the ε₂ of the transitions between bands is already over 1 at 0.3 eV, the lowest energy that is looked at, so no onset is given. A clear window, in which it stays under 1 just above the plasmon, is looked for only where the plasmon lies under 5 eV.", "At 633 nm, by axis, ε is −9.9 + 19i along a, −6.8 + 20i along b and −3.6 + 14i along c. Depending on the polarisation, it reflects 65% along a, 61% along b and 54% along c, a contrast of 11 points.", "The absorption of a small sphere of it in water has no strong, clear peak between 0.5 and 5 eV, but rises to 82 μm² per μm³ by 5 eV. The sphere's plasmon needs ε₁ near −3.5 and a small ε₂.", "From 2.38 eV to 3.40 eV, ε₁ is negative for one polarisation and positive for another. But to count as hyperbolic it has to be larger in size than ε₂ in both, and no such range is 0.05 eV wide. Within that stretch it comes nearest at 2.80 eV, where ε is −6.2 + 11i along a, −2.4 + 15i along b and 1.2 + 12i along c."]}, "run_times": {"this_property": ["r²SCAN+rVV10 single point with independent-particle optics (10 atoms, 200 k-points, 100-point k-mesh for the optics, 168 bands, k·p interpolation between the k-points): 4.0 min on 4 vCPUs (Intel Xeon)."]}}